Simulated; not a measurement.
{"formula": "C24H40N2O4", "space_group": "P-1", "property": "relaxed structure and formation energy", "method": {"name": "r²SCAN+rVV10", "program": "dft", "known_error": "On molecular and organic crystals with hydrogen in our tests, none with a Hubbard U, it put 14 formation energies 0.1 eV per atom below their measured enthalpies, and made volumes 5% too small, on average. Its competing phases and elements may have used any of our builds. Put on one zero, their energies agreed within 0.13 meV per atom in nine of ten, but about one magnetic run in fifty ended in another state."}, "notes": ["The hull is built from a list of measured and predicted phases of these elements, in the same method. Most of those were relaxed by a learned potential and then loosely by DFT, which in a few left the potential's cell as it was.", "The formation energy leaves out zero-point energy, which matters with so much hydrogen, and in our tests those of compounds rich in N–H bonds lay 0.06 to 0.19 eV per atom below their measured enthalpies.", "The cohesive energy is relative to free atoms, and not to free molecules.", "An organic compound can lie far above the hull and still keep, since its bonds change only over high barriers.", "The groups are judged by their atoms' distances, and leave out bonds to metals.", "A label such as C1 counts that element's sites, in the structure's order.", "The formation energy is relative to graphite, H₂ molecules, O₂ molecules and N₂ molecules.", "Our list of phases has no other structure of this formula, so none was compared.", "In a crystal of molecules, the gap in r²SCAN+rVV10 was typically 35 to 45% narrower than by G₀W₀ in our tests."], "values": {"formation_energy_eV_per_atom": -0.263, "energy_above_hull_meV_per_atom": 83, "cohesive_energy_eV_per_atom": 4.54, "band_gap_eV": 3.72, "gap_is_direct": true, "least_direct_gap_eV": 3.72, "density_g_per_cm3": 1.27, "volume_Å3_per_atom": 7.86, "magnetic_order": "none", "covalent_groups_of_non_metals_per_formula_unit": {"C8H18N": 2, "C8H4O4": 1}, "dimensions_of_bonding": 0, "is_polar": false, "nearest_neighbours_Å": {"H–N": 1.04, "C–H": 1.08, "C–O": 1.26, "C–C": 1.39}, "neighbours": {"C1, C2, C3, C4, C6, C9 and C10": "2 H at 1.09 to 1.10 Å (105 to 107° apart) and 2 C at 1.52 to 1.54 Å (C–C–C 115 to 119°)", "C5": "1 H at 1.09 Å, 1 N at 1.50 Å and 2 C at 1.53 Å", "C7 and C11": "1 H at 1.08 Å and 2 C at 1.39 to 1.40 Å (C–C–C 120°)", "C8": "2 O at 1.26 and 1.27 Å (124° apart) and 1 C at 1.50 Å", "C12": "3 C (2 at 1.40 and 1 at 1.50 Å)", "H1, H2, H3, H4, H6, H7, H8, H9, H10, H11, H12, H13, H15, H16, H18, H19 and H20": "1 C at 1.08 to 1.10 Å", "H5, H14 and H17": "1 N at 1.04 to 1.05 Å, facing 1 O at 1.68 to 1.75 Å (N–H···O 162 to 174°)", "O1 and O2": "1 C at 1.26 to 1.27 Å", "N": "3 H (2 at 1.04 and 1 at 1.05 Å) and 1 C at 1.50 Å"}, "lowest_mixture_of_other_formulas": [{"formula": "CH4", "space_group": "I-43m", "share_of_atoms": 0.464, "formation_energy_eV_per_atom": -0.258, "structure_is_from": "the Materials Project"}, {"formula": "C", "share_of_atoms": 0.25}, {"formula": "NH3·H2O", "space_group": "Pbca", "share_of_atoms": 0.2, "formation_energy_eV_per_atom": -0.675}, {"formula": "H2O", "space_group": "R-3", "share_of_atoms": 0.086, "formation_energy_eV_per_atom": -1.067, "structure_is_from": "the Materials Project"}], "energy_above_that_mixture_meV_per_atom": 83}, "structure": {"cell": {"a": 6.371, "b": 8.847, "c": 11.184, "alpha": 65.71, "beta": 74.89, "gamma": 77.32}, "sites": [["C", "2i", 0.0654, 0.2091, 0.3082], ["C", "2i", 0.0591, 0.0505, 0.7946], ["C", "2i", 0.1214, 0.05, 0.6524], ["C", "2i", 0.14, 0.8792, 0.6436], ["C", "2i", 0.1625, 0.2574, 0.1588], ["C", "2i", 0.1828, 0.8916, 0.1604], ["C", "2i", 0.2986, 0.4417, 0.5631], ["C", "2i", 0.3272, 0.4545, 0.7781], ["C", "2i", 0.353, 0.9562, 0.1952], ["C", "2i", 0.3675, 0.1433, 0.1266], ["C", "2i", 0.3796, 0.4635, 0.4302], ["C", "2i", 0.4184, 0.4776, 0.6343], ["H", "2i", 0.0183, 0.3231, 0.3301], ["H", "2i", 0.007, 0.1419, 0.5911], ["H", "2i", 0.0382, 0.2632, 0.1054], ["H", "2i", 0.1093, 0.9263, 0.8652], ["H", "2i", 0.0821, 0.5142, 0.1139], ["H", "2i", 0.153, 0.1348, 0.8018], ["H", "2i", 0.1925, 0.1341, 0.3662], ["H", "2i", 0.1421, 0.3958, 0.614], ["H", "2i", 0.2083, 0.7546, 0.2057], ["H", "2i", 0.2054, 0.8911, 0.5397], ["H", "2i", 0.2152, 0.9237, 0.0522], ["H", "2i", 0.2645, 0.7949, 0.7003], ["H", "2i", 0.282, 0.0939, 0.6054], ["H", "2i", 0.2887, 0.4639, -0.0022], ["H", "2i", 0.2872, 0.4346, 0.3752], ["H", "2i", 0.3268, 0.9188, 0.3038], ["H", "2i", 0.3387, 0.4424, 0.1444], ["H", "2i", 0.4096, 0.1784, 0.0181], ["H", "2i", 0.5023, 0.1705, 0.156], ["H", "2i", 0.5145, 0.8916, 0.1683], ["O", "2i", 0.1575, 0.3837, 0.8348], ["O", "2i", 0.4246, 0.5096, 0.8345], ["N", "2i", 0.2218, 0.4314, 0.1001]], "relaxed_in": "r²SCAN+rVV10", "before_relaxation": {"source": "a measured one from the Crystallography Open Database", "space_group": "P-1", "cell": {"a": 6.521, "b": 9.015, "c": 11.274, "alpha": 67.05, "beta": 74.08, "gamma": 79.04}, "sites": [["C", "2i", 0.0542, 0.2089, 0.3076], ["C", "2i", 0.0603, 0.0527, 0.7956], ["C", "2i", 0.133, 0.0456, 0.656], ["C", "2i", 0.1504, 0.8777, 0.6476], ["C", "2i", 0.1596, 0.2535, 0.1597], ["C", "2i", 0.1783, 0.892, 0.1629], ["C", "2i", 0.2988, 0.4462, 0.5641], ["C", "2i", 0.329, 0.4582, 0.7786], ["C", "2i", 0.3408, 0.9611, 0.1971], ["C", "2i", 0.3602, 0.1427, 0.1284], ["C", "2i", 0.3785, 0.4669, 0.4311], ["C", "2i", 0.4191, 0.4795, 0.6341], ["H", "2i", 0.0189, 0.3092, 0.3284], ["H", "2i", 0.031, 0.1183, 0.6026], ["H", "2i", 0.0518, 0.2486, 0.1134], ["H", "2i", 0.0918, 0.9438, 0.8598], ["H", "2i", 0.097, 0.494, 0.1162], ["H", "2i", 0.1472, 0.1273, 0.8017], ["H", "2i", 0.1595, 0.1384, 0.3594], ["H", "2i", 0.1612, 0.409, 0.6074], ["H", "2i", 0.1972, 0.7727, 0.204], ["H", "2i", 0.214, 0.888, 0.5546], ["H", "2i", 0.2138, 0.9195, 0.066], ["H", "2i", 0.2534, 0.8062, 0.7007], ["H", "2i", 0.2747, 0.0887, 0.615], ["H", "2i", 0.288, 0.451, 0.0122], ["H", "2i", 0.2944, 0.4443, 0.3845], ["H", "2i", 0.3035, 0.9362, 0.2936], ["H", "2i", 0.332, 0.436, 0.1431], ["H", "2i", 0.3992, 0.1678, 0.0318], ["H", "2i", 0.4797, 0.1694, 0.1527], ["H", "2i", 0.4833, 0.9037, 0.1758], ["O", "2i", 0.1545, 0.3966, 0.8345], ["O", "2i", 0.4339, 0.5049, 0.8352], ["N", "2i", 0.2228, 0.4234, 0.1031]]}}, "measured": ["Measured at 173 K: a = 6.521 Å, b = 9.015 Å, c = 11.274 Å, α = 67.05°, β = 74.08° and γ = 79.04° (Lemmerer, Crystal Growth & Design, 2011; COD 4500403). The relaxed volume is 5.8% smaller. In the measured cell, the relaxed fractional coordinates put every atom but H within 0.12 Å of its measured place, and every H within 0.26 Å. A measured place of H is often rough, above all where it was found with X-rays, which hardly see H and put it too near the atom that it is bonded to."], "notes_on_the_results": {"notes": ["DFT reaches this structure both by itself and after a learned potential has taken the relaxation's first steps. No distortion of lower symmetry was looked for, except any that an order of spins or orbitals brings, so the crystal may be unstable against one.", "Its volume ends 6% smaller than in the measured structure from which it began. The calculation leaves out thermal and zero-point expansion.", "The strongest bonds, judged by their lengths, form separate C₈H₁₈N and C₈H₄O₄ groups, and the shortest contact between those is H–O at 1.68 Å. Between atoms other than H it is O–N at 2.71 Å.", "No moments survive from a start with parallel spins.", "The band gap is direct, at the zone-boundary point k = (0.5, 0, 0.5). Here k is in the reciprocal axes of the conventional cell."]}, "run_times": {"relaxation_and_ground_state": ["The learned potential PET-MAD, first guess at the structure, which DFT may not use (70 atoms): 47 s on 4 vCPUs (AMD EPYC).", "r²SCAN+rVV10 single point, 2 runs (70 atoms, spin-polarised): 8 s (16 k-points) and 26 s (24 k-points) on 16 vCPUs.", "r²SCAN+rVV10 relaxation, 4 runs (70 atoms): from 10 s (24 k-points, 2 steps) to 19 s (16 k-points, 13 steps) on 16 vCPUs, summing to 61 s.", "r²SCAN+rVV10 single point with band energies, 2 runs (70 atoms, 24 k-points): 8 s (bands at 23 k-points) and 14 s (bands at 92 k-points) on 16 vCPUs (AMD EPYC).", "Together these used 34 vCPU-minutes."]}}